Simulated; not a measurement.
{"formula": "LaGaO3", "space_group": "I4/mcm", "property": "Bader charges", "method": {"name": "r²SCAN, with Bader's analysis of the density", "program": "our DFT code", "known_error": "In our tests on over 100 crystals, our DFT code's and VASP's mean charges of an element differed by 0.01 e in the median, and by about 0.3 e at most, in perchlorates, where our DFT code's match a calculation with all the electrons."}, "notes": ["A Bader charge is not an oxidation state: in a salt it's usually smaller, and in an alloy it also counts how the atoms share the space.", "Our own script averages the atoms' charges, and gives any maximum of the density on a bond between two like atoms of a non-metal or metalloid to those atoms.", "The remaining notes are on the crystal's structure and ground state.", "The gap in r²SCAN is typically 20 to 30% too narrow, by our tests."], "structure": {"cell": {"a": 5.471, "c": 7.847}, "sites": [["La", "4b", 0, 0.5, 0.25], ["Ga", "4c", 0, 0, 0], ["O", "4a", 0, 0, 0.25], ["O", "8h", 0.1996, 0.6996, 0]], "relaxed_in": "r²SCAN", "starting_structure": "a calculated one from the Open Quantum Materials Database"}, "values": {"mean_charges_e": {"La": 2.16, "Ga": 2.01, "O": -1.39}, "mean_basin_volumes_Å3": {"La": 17.3, "Ga": 6.6, "O": 11.6}}, "ground_state": {"method": "r²SCAN", "program": "our DFT code", "energy_above_hull_meV_per_atom": 6, "magnetic_order": "none"}, "notes_on_the_results": {"notes": ["The remaining notes are on the crystal's structure and ground state.", "The crystal lies 6 meV per atom above another structure of this formula, a measured one (COD 1526869) in space group Pnma."]}, "run_times": {"this_property": ["Our DFT code, r²SCAN single point with Bader charges (10 atoms, 7×7×7 k-mesh): 12 s on 4 vCPUs (AMD EPYC)."]}}